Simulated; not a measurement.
{"formula": "Ca2GaSn", "space_group": "Amm2", "property": "orbital make-up of the electronic states", "method": {"name": "r²SCAN, with Löwdin's projections of the states", "program": "our DFT code", "known_error": "In our tests on 61 crystals, our DFT code and VASP agreed within 0.05 eV on a centre and 1 point on a share nine times in ten, but another choice of orbitals often changes a share by 10 to 60% of itself, and typically moves a centre by 0.1 eV, or by 0.3 for an early metal's d and 0.7 for a metal's p."}, "notes": ["Our DFT code projects the states on free atoms' orbitals, made orthogonal by Löwdin's method, and our own script averages over energy, so counts and shares are approximate.", "A shell's centre is the mean energy of the middle 80% of its filled states, over all its element's atoms, and its marks are the means around their 10% and 90% points. Its count includes its share of the bonds, so a formally empty shell has one too.", "Energies are from the Fermi level, and states are counted down to −17 eV. A shell may have gaps between its marks, so its centre is a mean and needn't be a level. Weight in a distant band can pull a mark far out, and the centre too.", "Densities of states are of both spins, and are converged to about 5%, except beside narrow peaks and in dips. Those at the Fermi level are averaged over about 0.1 eV, so beside a steep edge they take in its tail.", "The rest of the states lies in shells that aren't named, such as most elements' outer s, or in no orbital, as between the atoms. Most metals' empty p shells aren't projected on, so their neighbours' counts and shares take in part of that weight.", "The empty d shell of Ca is projected on for the shares, and not for the counts.", "The d shell of Ca is wide enough to take in part of the neighbours' states, so its weight at the Fermi level can be too high.", "These states are calculated without spin–orbit coupling, which would split Sn 5p."], "values": {"filled_shells": {"Ga 4s": {"electrons_per_atom": 1.5, "centre_eV": -5.81, "lower_mark_eV": -8.5, "upper_mark_eV": -2.4}, "Ga 4p": {"electrons_per_atom": 2.9, "centre_eV": -1.65, "lower_mark_eV": -5.5, "upper_mark_eV": -0.4}, "Sn 5s": {"electrons_per_atom": 1.5, "centre_eV": -7.15, "lower_mark_eV": -8.6, "upper_mark_eV": -3.9}, "Sn 5p": {"electrons_per_atom": 3.7, "centre_eV": -1.83, "lower_mark_eV": -4.8, "upper_mark_eV": -0.6}}, "states_at_the_fermi_level_per_eV_per_atom": 0.27, "mean_states_per_eV_per_atom_in_ranges_from_the_fermi_level": {"−1.5 to 0 eV": 0.65, "−0.3 to 0 eV": 0.36, "0 to 0.3 eV": 0.24, "0 to 1.5 eV": 0.44}, "shares_at_the_fermi_level_percent": {"Ca 3d": 42, "Ga 4p": 36, "Sn 5p": 17, "Ga 4s": 1, "the rest": 4}, "states_at_the_fermi_level_per_eV_per_atom_of_its_element": {"Ca 3d": 0.23, "Ga 4s": 0.013, "Ga 4p": 0.39, "Sn 5s": 0.003, "Sn 5p": 0.18}}, "structure": {"cell": {"a": 4.345, "b": 4.593, "c": 11.36}, "sites": [["Ca", "2a", 0, 0, 0], ["Ca", "2b", 0.5, 0, 0.2784], ["Ga", "2a", 0, 0, 0.7176], ["Sn", "2b", 0.5, 0, 0.5676]], "relaxed_in": "r²SCAN", "starting_structure": "a calculated one from the Materials Project"}, "ground_state": {"method": "r²SCAN", "program": "our DFT code", "energy_above_hull_meV_per_atom": 17, "magnetic_order": "none"}, "notes_on_the_results": {"notes": ["Within 1.5 eV of the Fermi level the density of states, per eV and atom and averaged over about 0.1 eV, is highest (1.09) at −0.90 eV. It stays above half of that from −1.48 to −0.43 eV. Within 1.5 eV of the Fermi level it is lowest (0.23) at +0.20 eV."]}, "run_times": {"this_property": ["Our DFT code, r²SCAN single point with density of states, 2 runs (4 atoms, 8×8×8 k-mesh, 3,840-point k-mesh for the density of states): 22 to 25 s each on 16 vCPUs (AMD EPYC).", "Of these, the runs added for the analysis of the shells (methods run: r²SCAN) used 6.7 vCPU-minutes.", "Of these, the runs added for the analysis of the Fermi level (methods run: r²SCAN) used 5.9 vCPU-minutes.", "A calculation may also rest on runs that weren't added for it."]}}